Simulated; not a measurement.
{"formula": "RbSrCl3", "space_group": "Pnma", "property": "relaxed structure and formation energy", "method": {"name": "r²SCAN+rVV10", "program": "dft", "known_error": "On compounds with a large volume per atom in our tests, it missed measured formation enthalpies by 0.06 eV per atom and volumes by 1.7% on average. Its competing phases and elements may have used any of our builds. Put on one zero, their energies agreed within 0.13 meV per atom in nine of ten, but about one magnetic run in fifty ended in another state."}, "notes": ["A learned potential took the relaxation's first steps, and DFT finished it. No distortion of lower symmetry was looked for, except any that an order of spins or orbitals brings, so the crystal may be unstable against one.", "The hull is built from a list of measured and predicted phases of these elements, in the same method. Most of those were relaxed by a learned potential and then loosely by DFT, which in a few left the potential's cell as it was.", "A label such as Cl1 counts that element's sites, in the structure's order.", "The formation energy is relative to bcc Rb, fcc Sr (ferromagnetic in r²SCAN+rVV10, unlike the real metal; the moments lower that metal by about 8 meV per Sr atom) and Cl₂ molecules.", "The gap of a halide in r²SCAN+rVV10 is typically 25 to 35% too narrow, by our tests."], "structure": {"cell": {"a": 7.98, "b": 10.88, "c": 7.514}, "sites": [["Rb", "4c", 0.0733, 0.25, 0.4746], ["Sr", "4a", 0, 0, 0], ["Cl", "4c", 0.4646, 0.25, 0.6088], ["Cl", "8d", 0.1981, 0.5558, 0.6918]], "relaxed_in": "r²SCAN+rVV10", "before_relaxation": {"source": "a calculated one from the Materials Cloud three-dimensional crystals database, as copied in the data set Massive Atomic Diversity", "space_group": "Pnma", "cell": {"a": 7.918, "b": 10.852, "c": 7.571}, "sites": [["Rb", "4c", 0.0658, 0.25, 0.477], ["Sr", "4a", 0, 0, 0], ["Cl", "4c", 0.4617, 0.25, 0.6075], ["Cl", "8d", 0.2042, 0.5569, 0.7004]]}}, "values": {"formation_energy_eV_per_atom": -2.66, "energy_above_hull_meV_per_atom": 33, "cohesive_energy_eV_per_atom": 4.0, "band_gap_eV": 6.05, "gap_is_direct": true, "least_direct_gap_eV": 6.05, "density_g_per_cm3": 2.85, "volume_Å3_per_atom": 32.62, "magnetic_order": "none", "dimensions_of_bonding": 3, "is_polar": false, "nearest_neighbours_Å": {"Sr–Cl": 2.85, "Rb–Cl": 3.25}, "neighbours": {"Rb": "8 Cl at 3.25 to 3.84 Å [1 more Cl at 4.47 Å]", "Sr": "6 Cl (2 at 2.85 and 4 at 2.87 Å) [SrCl₆ octahedron]", "Cl1": "2 Sr at 2.85 Å (145° apart) and 2 Rb at 3.25 and 3.28 Å", "Cl2": "2 Sr at 2.87 Å (145° apart) and 3 Rb (1 at 3.27, 1 at 3.51 and 1 at 3.84 Å)"}, "lowest_mixture_of_other_formulas": [{"formula": "RbSr2Cl5", "space_group": "P2_1/c", "share_of_atoms": 0.8, "formation_energy_eV_per_atom": -2.795, "structure_is_from": "the Materials Project"}, {"formula": "RbCl", "space_group": "Pm-3m", "share_of_atoms": 0.2, "formation_energy_eV_per_atom": -2.282, "structure_is_from": "the Materials Project"}], "energy_above_that_mixture_meV_per_atom": 33}, "notes_on_the_results": {"notes": ["Through its 6 Cl, Sr shares corners with 6 Sr (Sr–Cl–Sr 145°). That count leaves out Rb.", "The RbCl in the mixture lies 5 meV per atom below its usual form, which is in space group Fm-3m (COD 9009736).", "Another structure of this formula, one built by analogy with a form of RbSrI₃, in space group Cmcm, lies 3 meV per atom below the crystal, which counts as a tie, and its volume is about 3% smaller.", "No moments survive from a start with parallel spins.", "The band gap is direct, at Γ."]}, "run_times": {"relaxation_and_ground_state": ["r²SCAN+rVV10 single point, 2 runs (20 atoms): 8 s (3×3×3 k-mesh, spin-polarised) and 9 s (72 k-points) on 16 vCPUs (AMD EPYC).", "r²SCAN+rVV10 relaxation (20 atoms, 3×3×3 k-mesh, 5 steps): 9 s on 16 vCPUs (AMD EPYC).", "r²SCAN+rVV10 single point with band energies, 2 runs (20 atoms, 3×3×3 k-mesh): 9 s (bands at 9 k-points) and 17 s (bands at 54 k-points) on 16 vCPUs (AMD EPYC).", "Together these used 14 vCPU-minutes."]}}